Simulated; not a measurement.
{"formula": "AuSn2Se", "space_group": "R-3m", "property": "orbital make-up of the electronic states", "method": {"name": "r²SCAN+rVV10, with Löwdin's projections of the states", "program": "our DFT code", "known_error": "In our tests on 61 crystals, our DFT code and VASP agreed within 0.05 eV on a centre and 1 point on a share nine times in ten, but another choice of orbitals often changes a share by 10 to 60% of itself, and typically moves a centre by 0.1 eV, or by 0.3 for an early metal's d and 0.7 for a metal's p."}, "notes": ["Our DFT code projects the states on free atoms' orbitals, made orthogonal by Löwdin's method, and our own script averages over energy, so counts and shares are approximate.", "A shell's centre is the mean energy of the middle 80% of its filled states, over all its element's atoms, and its marks are the means around their 10% and 90% points. Its count includes its share of the bonds, so a formally empty shell has one too.", "Energies are from the Fermi level, and states are counted down to −12 eV, or −17 for Sn 5s, Sn 5p and Se 4p. A shell may have gaps between its marks, so its centre is a mean and needn't be a level. Weight in a distant band can pull a mark far out, and the centre too.", "Densities of states are of both spins, and are converged to about 5%, except beside narrow peaks and in dips. Those at the Fermi level are averaged over about 0.1 eV, so beside a steep edge they take in its tail.", "The rest of the states lies in shells that aren't named, such as most elements' outer s, or in no orbital, as between the atoms. Most metals' empty p shells aren't projected on, so their neighbours' counts and shares take in part of that weight.", "These states are calculated without spin–orbit coupling, which would split Au 5d, Se 4p and Sn 5p."], "structure": {"cell": {"a": 3.92, "c": 21.503}, "sites": [["Au", "3a", 0, 0, 0], ["Sn", "6c", 0, 0, 0.2547], ["Se", "3b", 0, 0, 0.5]], "relaxed_in": "r²SCAN+rVV10", "starting_structure": "a calculated one from the Alexandria database"}, "values": {"filled_shells": {"Au 5d": {"electrons_per_atom": 9.6, "centre_eV": -5.15, "lower_mark_eV": -6.3, "upper_mark_eV": -3.9}, "Sn 5s": {"electrons_per_atom": 1.7, "centre_eV": -6.84, "lower_mark_eV": -9.5, "upper_mark_eV": -1.6}, "Sn 5p": {"electrons_per_atom": 2.2, "centre_eV": -3.89, "lower_mark_eV": null, "upper_mark_eV": -0.6}, "Se 4p": {"electrons_per_atom": 4.4, "centre_eV": -3.72, "lower_mark_eV": -7.1, "upper_mark_eV": -1.6}}, "states_at_the_fermi_level_per_eV_per_atom": 0.42, "mean_states_per_eV_per_atom_in_ranges_from_the_fermi_level": {"−1.5 to 0 eV": 0.32, "−0.3 to 0 eV": 0.37, "0 to 0.3 eV": 0.44, "0 to 1.5 eV": 0.42}, "shares_at_the_fermi_level_percent": {"Sn 5p": 60, "Se 4p": 15, "Sn 5s": 11, "Au 5d": 4, "the rest": 11}, "states_at_the_fermi_level_per_eV_per_atom_of_its_element": {"Au 5d": 0.064, "Sn 5s": 0.091, "Sn 5p": 0.5, "Se 4p": 0.26}}, "ground_state": {"method": "r²SCAN+rVV10", "program": "our DFT code", "energy_above_hull_meV_per_atom": 69, "magnetic_order": "none"}, "notes_on_the_results": {"notes": ["Part of Sn 5p lies far down, among the s bands, which pull its lower mark down to −9.4 eV, so that isn't given as a value.", "Within 1.5 eV of the Fermi level the density of states, per eV and atom and averaged over about 0.1 eV, is highest (0.46) at the upper end of that range. Within 1.5 eV of the Fermi level it is lowest (0.28) at −0.65 eV."]}, "run_times": {"this_property": ["Our DFT code, r²SCAN+rVV10 single point with density of states (4 atoms, 11×11×11 k-mesh, 20×20×20 k-mesh for the density of states): 16 s on 16 vCPUs (AMD EPYC)."]}}